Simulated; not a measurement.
{"formula": "ZrTe5", "space_group": "Cm", "property": "electronic permittivity and Born charges", "method": {"name": "HSE06 perturbation theory, with the ions held, on the structure from r²SCAN+rVV10", "program": "dft", "known_error": "In our tests of HSE06 on 19 crystals without moments, the electronic permittivity was typically 2% from the measured one, and at worst 35% too low."}, "notes": ["The structure's stability wasn't tested in HSE06.", "The remaining notes are on the crystal's structure and ground state.", "With spin–orbit coupling a gap in r²SCAN+rVV10 is usually too narrow, so it needn't be nearer the real one than the gap without."], "caution": "Some of these results are doubtful; see the notes after them.", "structure": {"cell": {"a": 13.897, "b": 3.998, "c": 8.904, "beta": 127.44}, "sites": [["Zr", "2a", 0, 0, 0], ["Te", "2a", 0.0572, 0, 0.7295], ["Te", "2a", 0.3664, 0, 0.681], ["Te", "2a", 0.5167, 0, 0.2618], ["Te", "2a", 0.6951, 0, 0.191], ["Te", "2a", 0.7523, 0, 0.9094]], "relaxed_in": "r²SCAN+rVV10", "starting_structure": "a calculated one from the Alexandria database"}, "values": {"electronic_permittivity": null, "refractive_index": null, "principal_refractive_indices": null, "birefringence": null, "reflectance_below_the_gap": null, "electronic_polarisability_Å3_per_formula_unit": null, "electronic_permittivity_tensor": null, "born_charges_e": null}, "ground_state": {"method": "r²SCAN+rVV10", "program": "dft", "energy_above_hull_meV_per_atom": 41, "magnetic_order": "none"}, "notes_on_the_results": {"notes": ["Those differ slightly, which adds to the error of any difference between the runs, and can by itself fail a check.", "The numbers that follow are only as calculated, and are too unsure to count as results. The response to a field didn't converge with the k-points of our usual mesh, and no finer one was run.", "Electronic permittivity ε∞, with the ions held: 22.65 along b, and from 6.92 to 21.24 in the plane of a and c, with a mean of 16.94. Well below the gap and above the vibrations, the mean gives a refractive index of 4.115, and the birefringence is 2.129. Light that passes straight through the layers has indices of 4.601 and 4.759, which differ by 0.158.", "Born charges in e, as means over directions: Zr +2.03 (principal values +0.10, +2.59 and +3.40), Te1 +4.90 (principal values −0.02, +4.64 and +10.08), Te2 −3.30 (principal values −6.72, −2.72 and −0.45), Te3 −2.46 (principal values −4.55, −2.24 and −0.60), Te4 +1.10 (principal values −1.69, −0.60 and +5.59), Te5 −2.27 (principal values −4.17, −2.82 and +0.20).", "Where the gap without exact exchange is narrow or closed, as it is here, HSE06's electronic permittivity can be far off.", "Spin–orbit coupling more than halves the gap in r²SCAN+rVV10, so these values, which leave it out, may be far off.", "The remaining notes are on the crystal's structure and ground state.", "The crystal lies 41 meV per atom above another structure of this formula, one from the Materials Project in space group Cmcm.", "In r²SCAN+rVV10, a gap as narrow as this crystal's is often half the real one, or less."]}, "run_times": {"this_property": ["HSE06 single point (6 atoms, 48 k-points): 21 s on 16 vCPUs (AMD EPYC).", "HSE06 DFPT permittivity and Born charges with their ground state (6 atoms, 48 k-points): 22 min on 16 vCPUs (AMD EPYC).", "r²SCAN DFPT permittivity and Born charges with their ground state (6 atoms, 48 k-points): 60 s on 16 vCPUs (AMD EPYC).", "r²SCAN DFPT permittivity and Born charges with their ground state (6 atoms, 225 k-points, 450-point k-mesh for the density and further k-points of its own for the field's response): 77 s on 16 vCPUs (AMD EPYC).", "Together these used 6.5 vCPU-hours."]}}